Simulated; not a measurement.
{"formula": "NiSbBO5", "space_group": "C2/c", "property": "electric field gradients and quadrupole couplings", "method": {"name": "r²SCAN+U (U = 2.4 eV on Ni)", "program": "our DFT code", "known_error": "In our tests on 74 crystals, none a known magnet or with a U, 83 quadrupole couplings lay typically 10% from the measured ones, but small ones can be far off, and in four salts with nearly degenerate d orbitals Fe's Mössbauer splittings were mostly 1.6 to 3 times too large."}, "notes": ["The gradients are for atoms at rest. Vzz is the tensor's principal value of largest size. A coupling is the size of eQVzz/h, for the isotope's tabulated quadrupole moment Q (Stone, IAEA, INDC(NDS)-0833, 2021). A site's number counts its element's sites in the structure's order.", "Spin–orbit coupling is left out, which can move the gradients at and beside Sb. In our tests it moved some heavy elements' by next to nothing, and Bi's in Bi₂Se₃ by over half.", "The gradient at Ni is less sure than the known error says. In our repeats of gradients over 0.3 × 10²¹ V/m² that passed our other checks, our DFT code's and VASP's sizes differed by over a quarter at 17 of 48 sites of Ni and 12 of 44 of Ir, against 4% of all others.", "The gradients are those of the magnetic state, whose order, uneven filling of the orbitals or slight distortion can give a site a gradient or an asymmetry that the structure's symmetry forbids. Where it makes a site's atoms differ, the largest is given. An NQR line leaves out the hyperfine field of that order, which would split it.", "The remaining notes are on the crystal's structure and ground state.", "In our tests on oxides of divalent Mn or Ni, the gap in r²SCAN with a U was mostly too narrow, by up to 1.8 eV.", "r²SCAN+U can choose the wrong magnetic order, or give one to a crystal that really has none."], "caution": "Some of these results are doubtful; see the notes after them.", "structure": {"cell": {"a": 6.263, "b": 7.943, "c": 7.098, "beta": 115.38}, "sites": [["Ni", "4e", 0, 0.3529, 0.25], ["Sb", "4a", 0, 0, 0], ["B", "4e", 0, 0.6845, 0.25], ["O", "4e", 0, 0.1056, 0.25], ["O", "8f", 0.1238, 0.2095, 0.6563], ["O", "8f", 0.1633, 0.4361, 0.9086]], "relaxed_in": "r²SCAN+U (U = 2.4 eV on Ni)", "starting_structure": "a calculated one from the Alexandria database"}, "values": {"sites": {"Ni": {"Vzz_1e21_V_per_m2": 3.88, "asymmetry": 0.35, "isotope": "61Ni", "quadrupole_coupling_size_MHz": 15.2, "highest_NQR_line_MHz": 7.75}, "Sb": {"Vzz_1e21_V_per_m2": 5.51, "asymmetry": 0.99, "isotope": "121Sb", "quadrupole_coupling_size_MHz": 72.4, "highest_NQR_line_MHz": 19.2}, "B": {"Vzz_1e21_V_per_m2": 0.21, "asymmetry": 0.34, "isotope": "11B", "quadrupole_coupling_size_MHz": 0.206, "highest_NQR_line_MHz": 0.105}, "O1": {"Vzz_1e21_V_per_m2": -11.8, "asymmetry": 0.81, "isotope": "17O", "quadrupole_coupling_size_MHz": 7.31, "highest_NQR_line_MHz": 1.99}, "O2": {"Vzz_1e21_V_per_m2": 9.65, "asymmetry": 0.9, "isotope": "17O", "quadrupole_coupling_size_MHz": 5.97, "highest_NQR_line_MHz": 1.6}, "O3": {"Vzz_1e21_V_per_m2": 9.31, "asymmetry": 0.81, "isotope": "17O", "quadrupole_coupling_size_MHz": 5.76, "highest_NQR_line_MHz": 1.57}}}, "ground_state": {"method": "r²SCAN+U", "program": "our DFT code", "energy_above_hull_meV_per_atom": 137, "magnetic_order": "antiferromagnetic"}, "notes_on_the_results": {"notes": ["By Löwdin's projections, Sb's p orbital along the axis of Vzz holds 0.57 electrons, and the two across it 0.59 each on average. These counts move charge from anions to cations, so they compare only between sites with like neighbours, and to about 0.03 electron. In our tests an imbalance of under 0.2 electron followed the gradient poorly.", "Where the asymmetry is near 1, Vzz's sign and axis say little.", "The remaining notes are on the crystal's structure and ground state.", "The electrons with a U may settle in several states, and this is the lowest that a search found in this cell."]}, "run_times": {"this_property": ["Our DFT code, r²SCAN+U single point with electric field gradients (16 atoms, 294 k-points, spin-polarised): 55 s on 16 vCPUs (AMD EPYC).", "Our DFT code, r²SCAN+U single point (16 atoms, 294 k-points, spin-polarised): 45 s on 16 vCPUs (AMD EPYC).", "Together these used 27 vCPU-minutes."]}}